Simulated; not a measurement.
{"title": "HCl turning OH into H₂O, on aminated monoclinic HfO₂(001), with 3.8 bridging NH₂ and 3.8 bridging OH per nm²", "sort": "an anion's removal by an acid", "process": "chemical etching, by neutral molecules or atoms in a vacuum, with no ions, light or solvent", "equation": "*Hf + *OH + HCl(g) → *Hf–Cl + H₂O(g)", "notation": "A star marks an atom that is bound to the rest of the solid, a dot a dangling bond, and (g) one molecule or atom in the gas.", "surface": "aminated monoclinic HfO₂(001), with 3.8 bridging NH₂ and 3.8 bridging OH per nm².", "molecules": ["HCl, hydrogen chloride"], "series": [{"series": "A molecule parts over two of the surface's atoms (the proton's relay: none; the surface: aminated monoclinic HfO₂(001), with 3.8 bridging NH₂ and 3.8 bridging OH per nm²; the atoms to which its halves are drawn: Hf and OH)", "what_changes": "the etchant", "here": "HCl"}, {"series": "A molecule parts over two of the surface's atoms (the etchant: HCl; the surface: aminated monoclinic HfO₂(001), with 3.8 bridging NH₂ and 3.8 bridging OH per nm²; the atoms to which its halves are drawn: Hf and OH)", "what_changes": "the proton's relay", "here": "none"}, {"series": "A molecule parts over two of the surface's atoms (the etchant: HCl; the proton's relay: none; the atoms to which its halves are drawn: a cation and OH)", "what_changes": "the surface and its site", "here": "aminated monoclinic HfO₂(001), with 3.8 bridging NH₂ and 3.8 bridging OH per nm²; Hf and OH"}], "method": {"slab": "The slab was cut from the bulk crystal, with 4 trilayers, of which the lowest is held. NH₃ was split on it, at places that were sought with the learned potential PET-MAD and ranked in r²SCAN+rVV10. Its back has the same ending, which is held too. For this record DFT relaxed all but the 40 held atoms of the slab's 128 (Hf₃₂N₈H₂₄O₆₄), in a periodic cell of 10.18 by 10.37 Å at 90° (1.06 nm²) that is 27.5 Å high.", "dft": "Plane-wave PAW DFT, with a cutoff of 540 eV (around which the plane waves fade out), the Γ point alone, Gaussian smearing of 0.01 eV and a dipole correction. Each gas is one molecule in a box, at the same cutoff. Structures were converged on r²SCAN+rVV10's own forces, to 0.03 eV/Å unless a doubt says otherwise, by our optimiser, in which a learned potential only chooses the next point. Each energy is then a single point with a search for lower electronic states, magnetic ones included. The values in HSE06-D3(BJ), rev-vdW-DF2, RPBE and ωB97M-V are such single points on r²SCAN+rVV10's structures, and not those methods' own minima or saddles. RPBE has no dispersion term, so can put a state that dispersion binds, as it does a large adsorbed molecule, far too high.", "search": "Paths were searched with the potential PET-MAD (PET-MAD-S 1.6, learned from r²SCAN without spin), with D3(BJ) added. From 4 choices of reacting atoms it relaxed 152 poses with the bonds half made, tried to climb from 3 of them to saddles, and drove the bonds from 16 other starts, and found 12 paths, repeats included. The choices were of these sorts: over two bonded atoms; over two atoms that aren't bonded. 3 of the lowest paths were then tried in DFT. The record gives one that runs downhill from the gas if there is one, and otherwise the lowest, preferring those without side reactions. Each saddle has a negative curvature in DFT, and was followed down on both sides. A lower path, or another reaction altogether, may exist. Any barrier between the gas and the path's start wasn't searched for in DFT. Beside those counts, a second search from 22 new starts, with another learned potential, offered DFT two further paths. The path that is given came from it. The lowest product was also sought by a second search, from new starts. DFT also relaxed an adsorbed form that an earlier search had met on this surface, for this step or another. That didn't give this record's adsorbed state.", "zero_point_terms": "They are harmonic, from the vibrations of 14 atoms at and around the reacting bonds, with all the others held.", "warnings": "The optimiser's points go through the program's interface for dynamics, which can warn of a trajectory's energy whenever the search jumps to an unrelated structure. A real change of electronic state at a given structure shows against its single point, and is then listed as a doubt."}, "known_errors": ["This sort of step hasn't been checked against measurements. Where 17 saddles from the same search were set against experiments, mostly for small molecules on silicon and metals, r²SCAN+rVV10's energy from the gas was off by 0.38 eV on average (70% of their mean size), and too low in 16.", "In a random 44 steps with a whole barrier, a harder search from another seed moved that by a mean 0.04 eV (3%), and lowered no highest saddle by over 0.05 eV, but in two it found only a barrier 0.3 or 0.5 eV (5 or 48%) higher. Of eight with a partial or stray path, it lowered one by 1.05 eV (75% of those barriers' mean). Of 11 with no barrier, it gave a saddle in one. ", "Energies are electronic ones, extrapolated to no smearing, with no zero-point, thermal or entropy terms and no spin–orbit coupling. They hold for this slab and coverage, and the slab's size wasn't varied for this case."], "doubts": ["Some of these results are doubtful; see the notes after them."], "reacting_bonds": {"mechanism_searched": "The molecule's Cl goes to Hf. Its H goes to OH, which leaves as H₂O.", "site_and_mechanism": "over two bonded atoms", "bonds_to_form": ["Hf101–Cl129", "O107–H130"], "bonds_to_break": ["Cl129–H130"], "bonds_free_to_break_or_stay": ["O107–Hf100", "O107–Hf101"]}, "outcome": "One saddle was found on the path. The step's largest rise is from the path's end to the products apart. No H₂O forms on this path, since its O passes an old proton on as it takes the new one, so the path only splits the acid.", "values": [{"quantity": "barrier, on a path that forms no H₂O", "definition": "The energy of the saddle less that of the path's start.", "eV": {"r²SCAN+rVV10": 0.08, "RPBE": 0.29, "ωB97M-V": 0.21}, "zero_point_term_to_add_eV": {"r²SCAN+rVV10": -0.04}}, {"quantity": "saddle's energy from the gas, on a path that forms no H₂O", "definition": "The energy of the saddle less that of the reactants apart. It's negative where the saddle lies below the gas's level.", "eV": {"r²SCAN+rVV10": -0.24, "HSE06-D3(BJ)": -0.2, "rev-vdW-DF2": -0.13, "RPBE": 0.4, "ωB97M-V": -0.04}, "agreement": "The slab's 4 methods with dispersion agree on the sign, and span 0.20 eV, or 83% of r²SCAN+rVV10's value. RPBE, without dispersion, has the opposite sign to r²SCAN+rVV10.", "zero_point_term_to_add_eV": {"r²SCAN+rVV10": 0.0}}, {"quantity": "reverse barrier, with further reactions", "definition": "The energy of the saddle less that of the path's end. It isn't that of the equation as written, since other bonds have changed too (in the path's end, H110–O116 formed, and O107–H110 parted).", "eV": {"r²SCAN+rVV10": 1.2, "HSE06-D3(BJ)": 1.28, "rev-vdW-DF2": 1.05, "RPBE": 0.99, "ωB97M-V": 1.41}, "agreement": "The slab's 4 methods with dispersion span 0.36 eV, or 30% of r²SCAN+rVV10's value.", "zero_point_term_to_add_eV": {"r²SCAN+rVV10": -0.13}}, {"quantity": "largest rise, with further reactions", "definition": "Each method's own largest rise from one state to a later one, between the reactants and the products, among the states that it calculated. In r²SCAN+rVV10 it's from the path's end to the products apart. It isn't that of the equation as written, since other bonds have changed too (in the path's end, H110–O116 formed, and O107–H110 parted).", "eV": {"r²SCAN+rVV10": 2.23, "HSE06-D3(BJ)": 2.07, "rev-vdW-DF2": 1.93, "RPBE": 1.05, "ωB97M-V": 2.28}, "agreement": "The slab's 4 methods with dispersion span 0.35 eV, or 16% of r²SCAN+rVV10's value.", "zero_point_term_to_add_eV": {"r²SCAN+rVV10": -0.1}}, {"quantity": "adsorption energy", "definition": "The energy of the path's start less that of the reactants apart. It's negative where the gas binds, before it reacts. Only places near the reacting sites were searched.", "eV": {"r²SCAN+rVV10": -0.31}, "zero_point_term_to_add_eV": {"r²SCAN+rVV10": 0.05}}, {"quantity": "reaction energy", "definition": "The energy of the products apart less that of the reactants apart. It's negative where the step releases energy. The surface after was relaxed from this path's end, and may not be in its lowest form.", "eV": {"r²SCAN+rVV10": 0.8, "HSE06-D3(BJ)": 0.58, "rev-vdW-DF2": 0.74, "RPBE": 0.46, "ωB97M-V": 0.83}, "agreement": "The slab's 4 methods with dispersion agree on the sign, and span 0.25 eV, or 31% of r²SCAN+rVV10's value. RPBE, without dispersion, has the same sign as r²SCAN+rVV10.", "zero_point_term_to_add_eV": {"r²SCAN+rVV10": 0.04}}, {"quantity": "reaction energy to the lowest product found", "definition": "The same equation's energy, to the lowest product of a separate search over sites and conformers, which a learned potential proposed and DFT relaxed. No path to that product was calculated. This case's series take this value. Its route or site: over two bonded atoms. In it Hf97 is bonded to O114, O94, O88, O92, O81, N120 and Cl129; Hf103 is bonded to O113, O90, O93, O85, N118 and Cl129; Cl129 is bonded to Hf103 and Hf97. r²SCAN+rVV10 chose that product, and in RPBE the record's other one is lower.", "eV": {"r²SCAN+rVV10": 0.69, "HSE06-D3(BJ)": 0.53, "rev-vdW-DF2": 0.7, "RPBE": 0.76, "ωB97M-V": 0.72}, "agreement": "The slab's 4 methods with dispersion agree on the sign, and span 0.19 eV, or 28% of r²SCAN+rVV10's value. RPBE, without dispersion, has the same sign as r²SCAN+rVV10."}, {"quantity": "reaction energy before anything leaves, with further reactions", "definition": "The energy of the path's end less that of the reactants apart. It isn't that of the equation as written, since other bonds have changed too (in the path's end, H110–O116 formed, and O107–H110 parted).", "eV": {"r²SCAN+rVV10": -1.43, "HSE06-D3(BJ)": -1.48, "rev-vdW-DF2": -1.19, "RPBE": -0.59, "ωB97M-V": -1.45}, "agreement": "The slab's 4 methods with dispersion agree on the sign, and span 0.29 eV, or 20% of r²SCAN+rVV10's value. RPBE, without dispersion, has the same sign as r²SCAN+rVV10.", "zero_point_term_to_add_eV": {"r²SCAN+rVV10": 0.14}}, {"quantity": "desorption energy of what leaves, with further reactions", "definition": "The energy of the products apart less that of the path's end. It includes the surface's relaxation afterwards, and no barrier to it was searched for. It isn't that of the equation as written, since other bonds have changed too (in the path's end, H110–O116 formed, and O107–H110 parted).", "eV": {"r²SCAN+rVV10": 2.23, "HSE06-D3(BJ)": 2.07, "rev-vdW-DF2": 1.93, "RPBE": 1.05, "ωB97M-V": 2.28}, "agreement": "The slab's 4 methods with dispersion agree on the sign, and span 0.35 eV, or 16% of r²SCAN+rVV10's value. RPBE, without dispersion, has the same sign as r²SCAN+rVV10.", "zero_point_term_to_add_eV": {"r²SCAN+rVV10": -0.1}}], "states": {"about": "All of these are r²SCAN+rVV10's, unless a key names another method. An atom's number is its place in the cell, and a bonded neighbour is any atom within about 1.3 times the sum of the covalent radii, which at a saddle can be a mere contact. Energies count from the surface before the step, with any arriving gas far away. An imaginary wavenumber is from DFT's curvature along a direction that the optimiser's model gave, so its size is a lower limit. Stiff vibrations are the harmonic ones above 1300 cm⁻¹, of the atoms around the reacting bonds alone. A slab's gap and edges are those of the whole thin slab at its k-points, surface states and underside included, so they aren't the material's own. Where a molecule has no bound empty level, its LUMO is a state of its box. The dipole is the whole cell's, and is positive where its positive end is on top.", "in_order": [{"state": "the surface before the step", "is": "a minimum", "lengths_Å": {"O107–Hf100": 2.17, "O107–Hf101": 2.14}, "stiff_vibrations_per_cm": [1563, 3123, 3498, 3581], "bonded_neighbours_Å": {"Hf100": "O113 2.02, O96 2.05, O107 2.17, O91 2.20, O84 2.22, O85 2.27, N119 2.30", "Hf101": "O114 1.98, O89 2.05, O95 2.06, O107 2.14, O88 2.20, N117 2.20", "O107": "H110 0.99, Hf101 2.14, Hf100 2.17"}, "bader_charges_e": {"Hf100": 2.7, "Hf101": 2.66, "O107": -1.34}, "gap_eV": {"r²SCAN+rVV10": 4.27, "HSE06-D3(BJ)": 5.37}, "band_edges_from_the_vacuum_eV": {"r²SCAN+rVV10": {"highest_filled": -6.02, "lowest_empty": -1.75}, "HSE06-D3(BJ)": {"highest_filled": -6.7, "lowest_empty": -1.33}}, "dipole_e_Å": -0.01}, {"state": "the arriving gas", "is": "a molecule of HCl", "lengths_Å": {"Cl129–H130": 1.28}, "stiff_vibrations_per_cm": [2974], "bonded_neighbours_Å": {"Cl129": "H130 1.28", "H130": "Cl129 1.28"}, "bader_charges_e": {"Cl129": -0.29, "H130": 0.29}, "homo_lumo_gap_eV": {"r²SCAN+rVV10": 7.77, "HSE06-D3(BJ)": 8.29}}, {"state": "the path's start", "is": "a minimum", "energy_eV": -0.31, "lengths_Å": {"Hf101–Cl129": 3.59, "O107–H130": 1.88, "Cl129–H130": 1.31, "O107–Hf100": 2.2, "O107–Hf101": 2.17}, "stiff_vibrations_per_cm": [1563, 2553, 2914, 3498, 3574], "bonded_neighbours_Å": {"Hf100": "O113 2.01, O96 2.05, O107 2.20, O91 2.21, O84 2.22, O85 2.26, N119 2.30", "Hf101": "O114 1.97, O89 2.05, O95 2.06, O107 2.17, O88 2.20, N117 2.21", "O107": "H110 1.01, Hf101 2.17, Hf100 2.20", "Cl129": "H130 1.31", "H130": "Cl129 1.31"}, "bader_charges_e": {"Hf100": 2.69, "Hf101": 2.65, "O107": -1.34, "Cl129": -0.39, "H130": 0.35, "sum over the atoms from the gas": -0.04}, "gap_eV": {"r²SCAN+rVV10": 4.26, "HSE06-D3(BJ)": 5.36}, "dipole_e_Å": -0.22}, {"state": "the saddle", "is": "a saddle", "energy_eV": -0.24, "lengths_Å": {"Hf101–Cl129": 2.98, "O107–H130": 1.35, "Cl129–H130": 1.46, "O107–Hf100": 2.25, "O107–Hf101": 2.24}, "angles_deg": {"H130–Cl129–Hf101": 56, "O107–Hf101–Cl129": 62, "Cl129–H130–O107": 154, "Hf100–O107–H130": 134, "Hf101–O107–H130": 83}, "imaginary_wavenumber_per_cm": 372, "stiff_vibrations_per_cm": [1446, 1564, 2581, 3493, 3566], "bonded_neighbours_Å": {"Hf100": "O113 2.01, O96 2.05, O91 2.21, O84 2.22, O85 2.23, O107 2.25, N119 2.29", "Hf101": "O114 1.96, O95 2.06, O89 2.08, O88 2.20, O107 2.24, N117 2.21, Cl129 2.98", "O107": "H110 1.03, Hf101 2.24, Hf100 2.25", "Cl129": "H130 1.46, Hf101 2.98", "H130": "Cl129 1.46"}, "bader_charges_e": {"Hf100": 2.69, "Hf101": 2.65, "O107": -1.31, "Cl129": -0.57, "H130": 0.47}, "gap_eV": {"r²SCAN+rVV10": 4.24, "HSE06-D3(BJ)": 5.32}, "dipole_e_Å": -0.3}, {"state": "the path's end", "is": "a minimum", "energy_eV": -1.43, "lengths_Å": {"Hf101–Cl129": 2.71, "O107–H130": 0.97, "Cl129–H130": 2.21, "O107–Hf100": 2.09, "O107–Hf101": 2.18}, "stiff_vibrations_per_cm": [1568, 3371, 3498, 3576, 3647], "bonded_neighbours_Å": {"Hf100": "O113 2.01, O96 2.05, O107 2.09, O84 2.20, O91 2.21, O85 2.24, N119 2.35", "Hf101": "O114 1.99, O95 2.09, O89 2.12, O107 2.18, O88 2.27, N117 2.22, Cl129 2.71", "O107": "H130 0.97, Hf100 2.09, Hf101 2.18", "Cl129": "Hf101 2.71", "H130": "O107 0.97"}, "bader_charges_e": {"Hf100": 2.7, "Hf101": 2.67, "O107": -1.3, "Cl129": -0.74, "H130": 0.59}, "gap_eV": {"r²SCAN+rVV10": 4.13, "HSE06-D3(BJ)": 5.19}, "dipole_e_Å": -0.28, "other_bonds_since_the_reactants": "H110–O116 formed, and O107–H110 parted"}, {"state": "the surface after the step", "is": "a minimum", "lengths_Å": {"Hf101–Cl129": 2.48}, "stiff_vibrations_per_cm": [1563, 3486, 3551], "bonded_neighbours_Å": {"Hf100": "O113 1.98, O96 2.01, O85 2.12, O84 2.17, O91 2.19, N119 2.16", "Hf101": "O114 1.91, O95 2.09, O89 2.15, O88 2.26, N117 2.20, Cl129 2.48", "Cl129": "Hf101 2.48"}, "bader_charges_e": {"Hf100": 2.65, "Hf101": 2.59, "Cl129": -0.72}, "gap_eV": {"r²SCAN+rVV10": 4.04, "HSE06-D3(BJ)": 5.09}, "band_edges_from_the_vacuum_eV": {"r²SCAN+rVV10": {"highest_filled": -6.42, "lowest_empty": -2.37}, "HSE06-D3(BJ)": {"highest_filled": -7.07, "lowest_empty": -1.97}}, "dipole_e_Å": -0.38}, {"state": "the leaving gas", "is": "a molecule of H₂O", "lengths_Å": {"O107–H130": 0.96}, "stiff_vibrations_per_cm": [1642, 3811, 3912], "bonded_neighbours_Å": {"O107": "H130 0.96, H110 0.96", "H130": "O107 0.96"}, "bader_charges_e": {"O107": -1.13, "H130": 0.57}, "homo_lumo_gap_eV": {"r²SCAN+rVV10": 7.22, "HSE06-D3(BJ)": 7.97}}]}, "structures": {"about": "Positions in Å of the reacting groups and the atoms that hold them, with the vacuum along +z. The minima and saddles are r²SCAN+rVV10's. The slab is periodic in its plane, so two bonded atoms may be printed a cell apart.", "the path's start": "O84 0.88 8.68 14.07; O85 2.70 6.46 14.62; O88 -2.38 11.65 14.61; O89 -1.90 9.13 14.91; O91 3.19 9.12 14.90; O95 -0.12 12.17 15.75; O96 -0.13 7.00 15.77; Hf100 1.68 7.94 16.00; Hf101 -1.35 10.59 16.24; O107 0.52 9.64 16.77; H110 1.18 10.39 16.92; O113 2.32 6.40 17.14; O114 -2.80 11.58 17.13; O116 2.31 11.57 17.11; N117 -2.12 8.99 17.55; N119 3.00 9.00 17.56; Cl129 -0.07 10.85 19.59; H130 0.22 10.07 18.58", "the saddle": "O84 0.88 8.69 14.10; O85 2.70 6.46 14.62; O88 -2.39 11.66 14.63; O89 -1.90 9.15 14.93; O91 3.19 9.11 14.89; O95 -0.13 12.15 15.73; O96 -0.12 7.00 15.79; Hf100 1.71 7.90 16.00; Hf101 -1.40 10.63 16.31; O107 0.55 9.65 16.82; H110 1.24 10.41 16.85; O113 2.33 6.38 17.15; O114 -2.90 11.58 17.13; O116 2.29 11.53 17.07; N117 -2.15 8.96 17.54; N119 3.01 8.99 17.55; Cl129 -0.30 11.02 19.05; H130 0.24 10.07 18.07", "the path's end": "O84 0.89 8.67 14.05; O85 2.73 6.46 14.59; O88 -2.38 11.66 14.64; O89 -1.88 9.15 14.97; O91 3.21 9.11 14.90; O95 -0.10 12.16 15.70; O96 -0.08 6.90 15.68; Hf100 1.69 7.90 15.96; Hf101 -1.34 10.63 16.38; O107 0.43 9.40 16.69; H110 1.72 11.47 17.95; O113 2.33 6.40 17.13; O114 -2.95 11.55 17.11; O116 2.35 11.63 17.20; N117 -2.23 9.00 17.61; N119 2.98 9.02 17.57; Cl129 -0.22 11.38 18.74; H130 0.65 9.72 17.58"}, "notes_on_the_results": {"doubts": ["By the path's end, H110–O116 formed, and O107–H110 parted too. The equation doesn't show that, and the energies include it."]}, "run_times": ["search for the step's paths with the learned potential PET-MAD and D3(BJ) (130 atoms): 3,167 s on 16 vCPUs (AMD EPYC).", "starts for a second search with the learned potential PET-MAD and D3(BJ) (130 atoms): 229 s on 8 vCPUs (Intel Xeon).", "searches for saddles and their ends with a learned potential, and not DFT (130 atoms): 84 s on one shared H100.", "single points on a second search's paths with the learned potential PET-MAD and D3(BJ) (130 atoms): 161 s on 4 vCPUs (AMD EPYC).", "r²SCAN+rVV10 relaxation, with the learned potential PET-MAD choosing the steps, 8 runs (127 to 130 atoms): 41 to 88 s each on 16 vCPUs (AMD EPYC, AMD EPYC 9755, Intel Xeon).", "r²SCAN+rVV10 single point, with a search for lower electronic states, 11 runs (127 to 130 atoms): 85 to 179 s each on 16 vCPUs (AMD EPYC, Intel Xeon, Intel Xeon 6975P-C).", "r²SCAN+rVV10 relaxation of a molecule in the DFT code, with the learned potential PET-MAD choosing the steps, 2 runs (2 to 3 atoms): 11 to 23 s each on 8 vCPUs (AMD EPYC).", "r²SCAN+rVV10 single point of a molecule in the DFT code, with a search for lower electronic states, 2 runs (2 to 3 atoms): 15 to 22 s each on 8 vCPUs (AMD EPYC).", "r²SCAN+rVV10 search for saddles and their ends in the DFT code, with the learned potential PET-MAD choosing the steps (130 atoms): 721 s on 16 vCPUs (AMD EPYC).", "search for the lowest product with the learned potential PET-MAD and D3(BJ) (130 atoms): 288 s on 16 vCPUs (Intel Xeon).", "first guesses at the step's saddles with the learned potential PET-MAD and D3(BJ) (130 atoms): 397 s on 16 vCPUs (AMD EPYC).", "relaxations with a learned potential, and not DFT (127 atoms): 21 s on one shared H100.", "checks of the proposed structures with the learned potential PET-MAD and D3(BJ) (130 atoms): 42 s on 8 vCPUs (AMD EPYC).", "relaxations with the learned potential PET-MAD and D3(BJ) (127 atoms): 52 s on 8 vCPUs (AMD EPYC).", "rev-vdW-DF2 single point, with a search for lower electronic states, 2 runs (127 to 128 atoms): 55 to 61 s each on 16 vCPUs (AMD EPYC).", "RPBE single point, with a search for lower electronic states, 2 runs (127 to 128 atoms): 48 to 54 s each on 16 vCPUs (AMD EPYC).", "HSE06-D3(BJ) single point, with a search for lower electronic states, 2 runs (127 to 128 atoms): 22 to 27 s each on one H100.", "ωB97M-V single point, with a search for lower electronic states (127 atoms): 35 s on one H200.", "rev-vdW-DF2 single point of a molecule in the DFT code, with a search for lower electronic states, 2 runs (2 to 3 atoms): 12 to 17 s each on 8 vCPUs (AMD EPYC).", "RPBE single point of a molecule in the DFT code, with a search for lower electronic states, 2 runs (2 to 3 atoms): 6 to 9 s each on 8 vCPUs (AMD EPYC).", "HSE06-D3(BJ) single point of a molecule in the DFT code, with a search for lower electronic states, 2 runs (2 to 3 atoms): 14 to 18 s each on 8 vCPUs (AMD EPYC).", "ωB97M-V single point of a molecule in the DFT code, with a search for lower electronic states, 2 runs (2 to 3 atoms): 33 to 53 s each on 8 vCPUs (AMD EPYC).", "ωB97M-V single point, with a search for lower electronic states (128 atoms): 44 s on one H100.", "rev-vdW-DF2 single points on 4 structures in the DFT code, with a search for lower electronic states (130 atoms): 295 s on 16 vCPUs (AMD EPYC).", "RPBE single points on 4 structures in the DFT code, with a search for lower electronic states (130 atoms): 194 s on 16 vCPUs (AMD EPYC).", "HSE06-D3(BJ) single points on 4 structures in the DFT code, with a search for lower electronic states (130 atoms): 70 s on one H100.", "ωB97M-V single points on 4 structures in the DFT code, with a search for lower electronic states (130 atoms): 164 s on one H100.", "r²SCAN+rVV10 force constants by finite differences in the DFT code, 5 runs (127 to 130 atoms): 1,092 to 1,345 s each on 16 vCPUs (AMD EPYC 9755).", "r²SCAN+rVV10 force constants by finite differences in the DFT code, 2 runs (2 to 3 atoms): 27 to 57 s each on 8 vCPUs (AMD EPYC)."]}